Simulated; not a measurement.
{"formula": "NdCrS3", "space_group": "Pnma", "property": "magnetic ground state among collinear orders", "method": {"name": "r²SCAN", "program": "our DFT code", "known_error": "On insulators without a U in our tests, it told rightly whether a magnet has a net moment or is an antiferromagnet in 124 of 135, missed measured ordered moments by 0.4 μB on average, and gave an order to 9 of 22 that really have none. Its competing phases and elements may have used one too. Put on one zero, their energies agreed within 0.13 meV per atom in nine of ten, but about one magnetic run in fifty ended in another state."}, "notes": ["The moments are spins alone, and a site's is that within a sphere whose radius is about 0.4 of its atom's shortest bond.", "A label such as S2 counts that element's sites, in the structure's order.", "The measured crystal that matches it was made under high pressure, and may be only metastable at normal pressure.", "Nd is calculated as trivalent, with its 4f electrons held in the core, so their moment and levels are left out. Its PAW file is pslibrary's, regenerated with an added f projector that was set by agreement with VASP."], "caution": "Some of these results are doubtful; see the notes after them.", "structure": {"cell": {"a": 7.729, "b": 3.777, "c": 13.154}, "sites": [["Nd", "4c", 0.0907, 0.25, 0.171], ["Cr", "4c", 0.3452, 0.25, 0.9484], ["S", "4c", 0.1955, 0.25, 0.7899], ["S", "4c", 0.3374, 0.25, 0.5047], ["S", "4c", 0.4831, 0.25, 0.1097]], "relaxed_in": "r²SCAN", "starting_structure": "a measured one from the Crystallography Open Database"}, "values": {"magnetic_order_without_4f_moments": "antiferromagnetic", "kind_of_order_is_decided_in_this_method": true, "net_moment_without_4f_moments_μB_per_formula_unit": 0.0, "site_moments_without_4f_moments_μB": {"Cr": [2.71, -2.71], "S2": [0.04, -0.04], "S3": [0.04, -0.04]}, "list_of_orders": [{"order": "the ground state's order (spins opposed in all of the Cr–Cr pairs at 3.43 Å, all at 5.78 Å and all at 6.49 Å)", "energy_meV_per_magnetic_atom": -3.9}, {"order": "spins opposed in all of the Cr–Cr pairs at 3.43 Å, none at 5.78 Å and half at 6.49 Å", "energy_meV_per_magnetic_atom": -0.5}, {"order": "spins opposed in half of the Cr–Cr pairs at 3.43 Å, half at 5.78 Å and half at 6.49 Å", "energy_meV_per_magnetic_atom": -0.3}, {"order": "parallel spins", "energy_meV_per_magnetic_atom": 0}]}, "ground_state": {"method": "r²SCAN", "program": "our DFT code", "energy_above_hull_meV_per_atom": 0}, "notes_on_the_results": {"notes": ["By their coarse meshes of k-points, the list's energies can be several meV off.", "Spins are opposed in all of the Cr–Cr pairs at 3.34 Å and in none at 3.78 Å. The spins form alternating (011) layers, 1.4 to 2.2 Å apart.", "This is the lowest state found from 11 collinear starts. The list's distances and energies, per Cr, are from rougher runs with fewer k-points, on the structure relaxed from parallel spins. With the two compared states relaxed and with the full k-points, this state lies 16.0 meV per Cr below parallel spins. The list leaves out further states, from 0.0 up.", "This order ends lower than in the list, after a relaxation that strains the crystal by up to 1.1% and shifts atoms by up to 0.05 Å.", "Without a U, the gap in r²SCAN of a compound with moments on an open d shell can be several times too narrow."]}}